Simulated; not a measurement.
{"formula": "Ca4Y3ScTe8", "space_group": "R-3m", "property": "orbital make-up of the electronic states", "method": {"name": "r²SCAN+rVV10, with Löwdin's projections of the states", "program": "our DFT code", "known_error": "In our tests on 61 crystals, our DFT code and VASP agreed within 0.05 eV on a centre and 1 point on a share nine times in ten, but another choice of orbitals often changes a share by 10 to 60% of itself, and typically moves a centre by 0.1 eV, or by 0.3 for an early metal's d and 0.7 for a metal's p."}, "notes": ["Our DFT code projects the states on free atoms' orbitals, made orthogonal by Löwdin's method, and our own script averages over energy, so counts and shares are approximate.", "A shell's centre is the mean energy of the middle 80% of its filled states, over all its element's atoms, and its marks are the means around their 10% and 90% points. Its count includes its share of the bonds, so a formally empty shell has one too.", "Energies are from the Fermi level, and states are counted down to −17 eV. A shell may have gaps between its marks, so its centre is a mean and needn't be a level. Weight in a distant band can pull a mark far out, and the centre too.", "Densities of states are of both spins, and are converged to about 5%, except beside narrow peaks and in dips. Those at the Fermi level are averaged over about 0.1 eV, so beside a steep edge they take in its tail.", "The rest of the states lies in shells that aren't named, such as most elements' outer s, or in no orbital, as between the atoms. Most metals' empty p shells aren't projected on, so their neighbours' counts and shares take in part of that weight.", "The empty d shell of Ca is projected on for the shares, and not for the counts.", "The d shells of Ca, Y and Sc are wide enough to take in part of the neighbours' states, so their weight in the filled states and at the Fermi level can be too high.", "These states are calculated without spin–orbit coupling, which would split Te 5p."], "caution": "The crystal's structure or ground state is in some doubt; see the notes after the results.", "values": {"filled_shells": {"Y 4d": {"electrons_per_atom": 2.2, "centre_eV": null, "lower_mark_eV": null, "upper_mark_eV": -0.2}, "Sc 3d": {"electrons_per_atom": 1.9, "centre_eV": -2.49, "lower_mark_eV": -6.9, "upper_mark_eV": -0.1}, "Te 5s": {"electrons_per_atom": 1.7, "centre_eV": -12.64, "lower_mark_eV": -13.0, "upper_mark_eV": -12.3}, "Te 5p": {"electrons_per_atom": 4.9, "centre_eV": -4.26, "lower_mark_eV": -5.5, "upper_mark_eV": -3.3}}, "states_at_the_fermi_level_per_eV_per_atom": 0.44, "mean_states_per_eV_per_atom_in_ranges_from_the_fermi_level": {"−1.5 to 0 eV": 0.17, "−0.3 to 0 eV": 0.41, "0 to 0.3 eV": 0.49, "0 to 1.5 eV": 0.82}, "shares_at_the_fermi_level_percent": {"Y 4d": 44, "Sc 3d": 26, "Ca 3d": 16, "Te 5p": 7, "the rest": 8}, "states_at_the_fermi_level_per_eV_per_atom_of_its_element": {"Ca 3d": 0.28, "Y 4d": 1.03, "Sc 3d": 1.81, "Te 5s": 0.004, "Te 5p": 0.061}}, "structure": {"cell": {"a": 8.696, "c": 21.72}, "sites": [["Ca", "3a", 0, 0, 0], ["Ca", "9e", 0.5, 0, 0], ["Y", "9d", 0.5, 0, 0.5], ["Sc", "3b", 0, 0, 0.5], ["Te", "6c", 0, 0, 0.2489], ["Te", "18h", 0.1634, 0.8366, 0.5806]], "relaxed_in": "r²SCAN+rVV10", "starting_structure": "a calculated one from the Alexandria database"}, "ground_state": {"method": "r²SCAN+rVV10", "program": "our DFT code", "energy_above_hull_meV_per_atom": 41, "magnetic_order": "ferromagnetic", "kind_of_order_is_decided_in_this_method": false}, "notes_on_the_results": {"notes": ["Part of Y 4d lies far down, among the s bands, which pull its lower mark down to −9.6 eV, and can pull its centre too, which comes out at −3.50 eV, so neither is given as a value.", "Within 1.5 eV of the Fermi level the density of states, per eV and atom and averaged over about 0.1 eV, is highest (1.36) at +1.30 eV. Unaveraged, it is under 0.002, as in a gap or a very light band, from about −2.31 to −1.16 eV.", "The remaining notes are on the crystal's structure and ground state.", "The magnetic order is undecided, since the lowest states are too close to rank with confidence. DFT often gives a metal weak moments that the real one lacks, so this one's may not be real."]}, "run_times": {"this_property": ["Our DFT code, r²SCAN+rVV10 single point with density of states, 4 runs (16 atoms, 9×9×9 k-mesh for the density of states, spin-polarised): from 79 s (5×5×5 k-mesh) to 5.9 min (8×8×8 k-mesh) on 16 vCPUs, summing to 12 min.", "Of these, the runs added for the analysis of the shells (methods run: r²SCAN+rVV10) used 2.3 vCPU-hours.", "Of these, the runs added for the analysis of the Fermi level (methods run: r²SCAN+rVV10) used 62 vCPU-minutes.", "A calculation may also rest on runs that weren't added for it."]}}